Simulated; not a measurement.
{"formula": "Au2InAl", "space_group": "P2_1/m", "property": "plasma frequency and Fermi velocity", "method": {"name": "r²SCAN", "program": "The DFT code and BoltzTraP2 26.3.1", "known_error": "In our tests on 28 metals, its plasma frequencies missed the measured ones by 13% in the median and were mostly too high, most of all in the magnets Fe and FeSn, at 1.7 and 2.6 times the measured."}, "notes": ["BoltzTraP2 interpolated the bands from 1008 irreducible k-points. The sums over the Fermi surface are at 300 K, without spin–orbit coupling. The plasma frequency is Drude's, unscreened. All electrons are taken to have one mean free path λ, which isn't calculated. Correlations that make electrons heavier are left out."], "values": {"plasma_frequency_eV": 6.87, "rms_fermi_velocity_1e5_m_per_s": 11.6, "resistivity_times_mean_free_path_1e-16_ohm_m2": 12.6, "lowest_plasma_frequency_eV": 5.42, "highest_plasma_frequency_eV": 8.05, "resistivity_times_mean_free_path_along_best_axis_1e-16_ohm_m2": 9.4, "resistivity_times_mean_free_path_along_worst_axis_1e-16_ohm_m2": 19.4}, "structure": {"cell": {"a": 5.54, "b": 4.115, "c": 6.999, "beta": 107.72}, "sites": [["Au", "2e", 0.1838, 0.25, 0.2623], ["Au", "2e", 0.1975, 0.25, 0.8322], ["In", "2e", 0.7158, 0.25, 0.4315], ["Al", "2e", 0.682, 0.25, 0.922]], "relaxed_in": "r²SCAN", "starting_structure": "a calculated one from the Alexandria database"}, "ground_state": {"method": "r²SCAN", "program": "dft", "energy_above_hull_meV_per_atom": 33, "magnetic_order": "none"}, "notes_on_the_results": {"notes": ["The plasma frequency is 8.05 eV along b, 6.88 at 17° from c and 5.42 at 17° from the normal to the bc plane, with a root mean square of 6.87. On their own k-mesh, these sums have 0.26 states per eV and atom at the Fermi level.", "The resistivity times λ is 9.40 × 10⁻¹⁶ Ω m² along b, 12.5 at 15° from c and 19.4 at 15° from the normal to the bc plane, with a harmonic mean of 12.6."]}, "run_times": {"this_property": ["r²SCAN single point with band energies, 5 runs (8 atoms, 294 k-points): from 9 s (bands at 144 k-points) to 22 s (bands at 1,008 k-points) on 16 vCPUs (AMD EPYC), summing to 65 s.", "BoltzTraP2, band interpolation and Boltzmann transport, 3 runs (8 atoms, 5 bands): from 10 s (144 irreducible k-points) to 14 s (1,008 irreducible k-points) on 4 vCPUs (AMD EPYC), summing to 34 s.", "Together these used 20 vCPU-minutes."]}}